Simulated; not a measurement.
{"formula": "Pd8InSb2", "space_group": "C2/m", "property": "orbital make-up of the electronic states", "method": {"name": "r²SCAN, with Löwdin's projections of the states", "program": "our DFT code", "known_error": "In our tests on 61 crystals, our DFT code and VASP agreed within 0.05 eV on a centre and 1 point on a share nine times in ten, but another choice of orbitals often changes a share by 10 to 60% of itself, and typically moves a centre by 0.1 eV, or by 0.3 for an early metal's d and 0.7 for a metal's p."}, "notes": ["Our DFT code projects the states on free atoms' orbitals, made orthogonal by Löwdin's method, and our own script averages over energy, so counts and shares are approximate.", "A shell's centre is the mean energy of the middle 80% of its filled states, over all its element's atoms, and its marks are the means around their 10% and 90% points. Its count includes its share of the bonds, so a formally empty shell has one too.", "Energies are from the Fermi level, and states are counted down to −12 eV, or −17 for In 5s, In 5p, Sb 5s and Sb 5p. A shell may have gaps between its marks, so its centre is a mean and needn't be a level. Weight in a distant band can pull a mark far out, and the centre too.", "Densities of states are of both spins, and are converged to about 5%, except beside narrow peaks and in dips. Those at the Fermi level are averaged over about 0.1 eV, so beside a steep edge they take in its tail.", "The rest of the states lies in shells that aren't named, such as most elements' outer s, or in no orbital, as between the atoms. Most metals' empty p shells aren't projected on, so their neighbours' counts and shares take in part of that weight.", "These states are calculated without spin–orbit coupling, which would split In 5p and Sb 5p."], "structure": {"cell": {"a": 14.855, "b": 4.115, "c": 6.425, "beta": 110.36}, "sites": [["Pd", "4i", 0.0882, 0, 0.459], ["Pd", "4i", 0.1744, 0, 0.9308], ["Pd", "4i", 0.3417, 0, 0.7701], ["Pd", "4i", 0.466, 0, 0.2519], ["In", "2a", 0, 0, 0], ["Sb", "4i", 0.3036, 0, 0.3306]], "relaxed_in": "r²SCAN", "starting_structure": "a calculated one from the Alexandria database"}, "values": {"filled_shells": {"Pd 4d": {"electrons_per_atom": 9.4, "centre_eV": -2.81, "lower_mark_eV": -4.8, "upper_mark_eV": -1.2}, "In 5s": {"electrons_per_atom": 1.1, "centre_eV": -6.26, "lower_mark_eV": -7.5, "upper_mark_eV": -1.6}, "In 5p": {"electrons_per_atom": 2.0, "centre_eV": -3.38, "lower_mark_eV": -5.6, "upper_mark_eV": -0.7}, "Sb 5s": {"electrons_per_atom": 1.6, "centre_eV": -10.09, "lower_mark_eV": -11.4, "upper_mark_eV": -2.5}, "Sb 5p": {"electrons_per_atom": 3.1, "centre_eV": -4.43, "lower_mark_eV": -6.1, "upper_mark_eV": -0.8}}, "states_at_the_fermi_level_per_eV_per_atom": 0.37, "mean_states_per_eV_per_atom_in_ranges_from_the_fermi_level": {"−1.5 to 0 eV": 0.92, "−0.3 to 0 eV": 0.45, "0 to 0.3 eV": 0.35, "0 to 1.5 eV": 0.31}, "shares_at_the_fermi_level_percent": {"Pd 4d": 52, "Sb 5p": 22, "In 5p": 7, "Sb 5s": 4, "In 5s": 2, "the rest": 13}, "states_at_the_fermi_level_per_eV_per_atom_of_its_element": {"Pd 4d": 0.26, "In 5s": 0.074, "In 5p": 0.29, "Sb 5s": 0.071, "Sb 5p": 0.45}}, "ground_state": {"method": "r²SCAN", "program": "our DFT code", "energy_above_hull_meV_per_atom": 43, "magnetic_order": "none"}, "notes_on_the_results": {"notes": ["Within 1.5 eV of the Fermi level the density of states, per eV and atom and averaged over about 0.1 eV, is highest (1.65) at −1.35 eV. Within 1.5 eV of the Fermi level it is lowest (0.22) at +0.85 eV."]}, "run_times": {"this_property": ["Our DFT code, r²SCAN single point with density of states (11 atoms, 486 k-points, 3,179-point k-mesh for the density of states): 77 s on 16 vCPUs (AMD EPYC)."]}}